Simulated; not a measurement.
{"formula": "Mg2TiPd3", "space_group": "P4/mmm", "property": "relaxed structure and formation energy", "method": {"name": "r²SCAN", "program": "dft", "known_error": "On alloys and other crystals with few anions or none in our tests, it missed measured formation enthalpies by 0.05 eV per atom and volumes by 1.5% on average. Its competing phases and elements may have used any of our builds. Put on one zero, their energies agreed within 0.13 meV per atom in nine of ten, but about one magnetic run in fifty ended in another state."}, "notes": ["A learned potential took the relaxation's first steps, and DFT finished it. No distortion of lower symmetry was looked for, except any that an order of spins or orbitals brings, so the crystal may be unstable against one.", "The hull is built from a list of measured and predicted phases of these elements, in the same method. Most of those were relaxed by a learned potential and then loosely by DFT, which in a few left the potential's cell as it was.", "In our tests the cohesive energies of 22 transition metals missed by 0.4 eV per atom on average, and a compound carries its elements' errors in proportion.", "The states at the Fermi level are averaged over about 0.1 eV.", "A label such as Pd1 counts that element's sites, in the structure's order.", "The formation energy is relative to hcp Mg, ω-Ti (lower in r²SCAN than its usual form) and fcc Pd (ferromagnetic in r²SCAN, unlike the real metal; the moments lower that metal by about 10 meV per Pd atom).", "Our list of phases has no other structure of this formula, so none was compared."], "structure": {"cell": {"a": 3.116, "c": 9.832}, "sites": [["Mg", "2g", 0, 0, 0.3342], ["Ti", "1a", 0, 0, 0], ["Pd", "1d", 0.5, 0.5, 0.5], ["Pd", "2h", 0.5, 0.5, 0.1549]], "relaxed_in": "r²SCAN", "before_relaxation": {"source": "a calculated one from the Alexandria database", "space_group": "P4/mmm", "cell": {"a": 3.12, "c": 9.937}, "sites": [["Mg", "2g", 0, 0, 0.3348], ["Ti", "1a", 0, 0, 0], ["Pd", "1d", 0.5, 0.5, 0.5], ["Pd", "2h", 0.5, 0.5, 0.1589]]}}, "values": {"formation_energy_eV_per_atom": -0.654, "energy_above_hull_meV_per_atom": 9, "cohesive_energy_eV_per_atom": 4.05, "band_gap_eV": 0.0, "states_at_fermi_level_per_eV_per_atom": 0.7, "unenhanced_sommerfeld_coefficient_mJ_per_K2_per_mol_of_atoms": 1.66, "density_g_per_cm3": 7.23, "volume_Å3_per_atom": 15.91, "magnetic_order": "none", "dimensions_of_bonding": 3, "is_polar": false, "nearest_neighbours_Å": {"Ti–Pd": 2.68, "Mg–Pd": 2.74}, "neighbours": {"Mg": "8 Pd (4 at 2.74 and 4 at 2.82 Å) and 4 Mg at 3.12 Å", "Ti": "8 Pd at 2.68 Å and 4 Ti at 3.12 Å", "Pd1": "8 Mg at 2.74 Å and 4 Pd at 3.12 Å", "Pd2": "4 Ti at 2.68 Å, 4 Mg at 2.82 Å and 5 Pd (1 at 3.05 and 4 at 3.12 Å)"}, "shortest_distances_of_other_pairs_Å": {"Mg–Ti": 3.29}, "lowest_mixture_of_other_formulas": [{"formula": "MgPd", "space_group": "Pm-3m", "share_of_atoms": 0.667, "formation_energy_eV_per_atom": -0.717, "structure_is_from": "the Materials Project"}, {"formula": "Ti2Pd3", "space_group": "Cmcm", "share_of_atoms": 0.208, "formation_energy_eV_per_atom": -0.616, "structure_is_from": "the Materials Project"}, {"formula": "Ti2Pd", "space_group": "I4/mmm", "share_of_atoms": 0.125, "formation_energy_eV_per_atom": -0.453, "structure_is_from": "the Materials Project"}], "energy_above_that_mixture_meV_per_atom": 9}, "notes_on_the_results": {"notes": ["The relaxed crystal is itself among the listed phases, one from Alexandria.", "No lower state came from starting with parallel or opposed spins. The first, coarse run had moments, which died in the relaxation."]}, "run_times": {"relaxation_and_ground_state": ["The learned potential PET-MAD, first guess at the structure, which DFT may not use (6 atoms): 10 s on 4 vCPUs (Intel Xeon).", "r²SCAN single point, 11 runs: from 4 s (6 atoms, 512 k-points, light settings) to 27 s (12 atoms, 242 k-points, spin-polarised, light settings) on 4 vCPUs (AMD EPYC), summing to 2.2 min.", "r²SCAN single point (12 atoms, 256 k-points, spin-polarised, light settings): 11 s on 16 vCPUs (AMD EPYC).", "r²SCAN relaxation, 2 runs (6 atoms, 392 k-points, spin-polarised, 6 steps): 11 s each on 16 vCPUs (AMD EPYC).", "r²SCAN single point with band energies (6 atoms, 486 k-points, bands at 234 k-points): 18 s on 4 vCPUs (AMD EPYC).", "Together these used 20 vCPU-minutes."]}}